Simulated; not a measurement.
{"formula": "AuSn2Bi", "space_group": "Cmcm", "property": "relaxed structure and formation energy", "method": {"name": "r²SCAN+rVV10", "program": "dft", "known_error": "On layered crystals in our tests, it missed measured formation enthalpies by 0.08 eV per atom and volumes by 1.9% on average. Its competing phases and elements may have used any of our builds. Put on one zero, their energies agreed within 0.13 meV per atom in nine of ten, but about one magnetic run in fifty ended in another state."}, "notes": ["A learned potential took the relaxation's first steps, and DFT finished it. No distortion of lower symmetry was looked for, except any that an order of spins or orbitals brings, so the crystal may be unstable against one.", "The values with spin–orbit coupling rest on a further run, with no atom moved. All the others leave it out.", "The hull is built from a list of measured and predicted phases of these elements, in the same method. Most of those were relaxed by a learned potential and then loosely by DFT, which in a few left the potential's cell as it was.", "In our tests the cohesive energies of 22 transition metals missed by 0.4 eV per atom on average, and a compound carries its elements' errors in proportion.", "Without spin–orbit coupling, which lowers free atoms of Tl, Pb, Bi and Po, the cohesive energy is too high.", "The states at the Fermi level are averaged over about 0.1 eV.", "A label such as Sn1 counts that element's sites, in the structure's order.", "The formation energy is relative to fcc Au, grey Sn and rhombohedral Bi.", "Our list of phases has no other structure of this formula, so none was compared."], "structure": {"cell": {"a": 3.344, "b": 28.496, "c": 4.622}, "sites": [["Au", "4c", 0, 0.1898, 0.25], ["Sn", "4c", 0, 0.2882, 0.25], ["Sn", "4c", 0, 0.6116, 0.25], ["Bi", "4c", 0, 0.4538, 0.25]], "relaxed_in": "r²SCAN+rVV10", "before_relaxation": {"source": "a calculated one from the Alexandria database", "space_group": "Cmcm", "cell": {"a": 3.432, "b": 28.783, "c": 4.652}, "sites": [["Au", "4c", 0, 0.1887, 0.25], ["Sn", "4c", 0, 0.2883, 0.25], ["Sn", "4c", 0, 0.6109, 0.25], ["Bi", "4c", 0, 0.4552, 0.25]]}}, "values": {"formation_energy_eV_per_atom": -0.006, "energy_above_hull_meV_per_atom": 74, "cohesive_energy_eV_per_atom": 3.33, "band_gap_eV": 0.0, "states_at_fermi_level_per_eV_per_atom": 0.36, "unenhanced_sommerfeld_coefficient_mJ_per_K2_per_mol_of_atoms": 0.84, "density_g_per_cm3": 9.7, "volume_Å3_per_atom": 27.53, "magnetic_order": "none", "formation_energy_with_spin_orbit_eV_per_atom": -0.004, "band_gap_with_spin_orbit_eV": 0.0, "states_at_fermi_level_with_spin_orbit_per_eV_per_atom": 0.35, "dimensions_of_bonding": 2, "is_polar": false, "nearest_neighbours_Å": {"Au–Sn": 2.78, "Sn–Bi": 2.97}, "neighbours": {"Au": "7 Sn (2 at 2.78, 1 at 2.81 and 4 at 2.92 Å) and 2 Au at 3.34 Å", "Sn1": "5 Au (1 at 2.81 and 4 at 2.92 Å) and 2 Sn at 3.34 Å", "Sn2": "2 Au at 2.78 Å, 2 Bi at 2.97 Å and 2 Sn at 3.34 Å", "Bi": "2 Sn at 2.97 Å (102° apart) and 4 Bi (2 at 3.34 and 2 at 3.50 Å)"}, "lowest_mixture_of_other_formulas": [{"formula": "AuSn2", "space_group": "Pbca", "share_of_atoms": 0.75, "formation_energy_eV_per_atom": -0.107, "structure_is_from": "the Materials Project"}, {"formula": "Bi", "share_of_atoms": 0.25}], "energy_above_that_mixture_meV_per_atom": 74}, "notes_on_the_results": {"notes": ["The strongest bonds, judged by their lengths, form layers, and the shortest contact between those is Bi–Bi at 3.50 Å.", "No lower state came from starting with parallel or opposed spins."]}, "run_times": {"relaxation_and_ground_state": ["The learned potential PET-MAD, first guess at the structure, which DFT may not use (8 atoms): 12 s on 4 vCPUs (AMD EPYC).", "r²SCAN+rVV10 single point, 2 runs (8 atoms): 14 s (288 k-points, light settings) and 15 s (80 k-points, spin-polarised) on 4 vCPUs (AMD EPYC).", "r²SCAN+rVV10 single point, 7 runs (spin-polarised, light settings): from 8 s (8 atoms, 288 k-points) to 41 s (16 atoms, 144 k-points) on 16 vCPUs (AMD EPYC), summing to 2.3 min.", "r²SCAN+rVV10 relaxation, 2 runs (8 atoms): 22 s (495 k-points, 7 steps) and 24 s (336 k-points, 8 steps) on 16 vCPUs (AMD EPYC).", "r²SCAN+rVV10 single point with band energies (8 atoms, 336 k-points, bands at 179 k-points): 11 s on 16 vCPUs (AMD EPYC).", "r²SCAN+rVV10 single point with density of states (8 atoms, 100 k-points, 800-point k-mesh for the density of states): 11 s on 16 vCPUs (AMD EPYC).", "r²SCAN+rVV10+SOC single point with density of states (8 atoms, 100 k-points, 800-point k-mesh for the density of states): 26 s on 16 vCPUs (AMD EPYC).", "Together these used 65 vCPU-minutes."]}}